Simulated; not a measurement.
{"title": "Next cycle's ligand exchange, on β-Si₃N₄(0001) with 6.0 NH₂ and 6.0 NH per nm²: first AlMe₃ monomer binds at N–H and loses Me as CH₄; then NH₃ replaces the grafted group's Me with NH₂, releasing CH₄ (twice); and in this step WF₆ binds at the grafted group's N–H and loses F as HF", "sort": "next cycle's ligand exchange", "process": "Steps of this sort occur in a precursor's half-cycle of atomic layer deposition. These molecules and this surface are one of many combinations that were calculated for comparison, and need not be a working process.", "equation": "Al–N–H* + WF₆ → Al–N–WF₅* + HF", "notation": "A star marks what is bound to the surface. The atoms before a grafted atom count the surface's hydrogens that its ligands have taken, and it may be bonded to more. Me is methyl.", "surface": "β-Si₃N₄(0001) with 6.0 NH₂ and 6.0 NH per nm², carrying the product of N–H* + AlMe₃ → N–AlMe₂* + CH₄, and then of N–AlMe₂* + NH₃ → N–AlMe(NH₂)* + CH₄, and then of N–AlMe(NH₂)* + NH₃ → N–Al(NH₂)₂* + CH₄. Its Al atom is bonded to one N and two NH₂ of the face's own", "molecules": ["AlMe₃, trimethylaluminium (TMA)", "NH₃, ammonia", "WF₆, tungsten hexafluoride", "HF, hydrogen fluoride"], "series": [{"series": "on β-Si₃N₄(0001) with 6.0 NH₂ and 6.0 NH per nm², at a grafted M–NH₂: WF₆ binds at N–H and loses F as HF", "what_changes": "the hydroxide or amide that is grafted beneath", "here": "Al(NH₂)₂"}], "method": {"slab": "The slab was cut from the bulk crystal, with five atomic planes. Its lowest layers are held at the bulk's places, and their cut bonds are capped with H. Its top was annealed with the learned potential PET-MAD-S 1.6, and r²SCAN+rVV10 then chose among several forms. The cell has r²SCAN+rVV10's own lattice constants. The crystal's own narrow channels run straight through the slab, to its held back. For this record DFT relaxed all but the 60 held atoms of the slab's 165 (AlSi₄₅N₇₁H₄₈), in a periodic cell of 13.16 by 13.16 Å at 120° (1.50 nm²) that is 27.5 Å high. Any DFT that went into making the slab beforehand, as for its lattice constants, was done in our DFT code, another plane-wave PAW code.", "dft": "Plane-wave PAW DFT in VASP 6.6.1, with a cutoff of 500 eV, the Γ point alone, Gaussian smearing of 0.01 eV and a dipole correction. Each gas is one molecule in a box, at the same cutoff. The PAW datasets are VASP's Al, F_GW_new, H_GW, N_GW_new, Si and W_sv_GW, whose projectors are applied in real space on slabs. Structures were converged on r²SCAN+rVV10's own forces, to 0.03 eV/Å unless a doubt says otherwise, by our optimiser, in which a learned potential only chooses the next point, or for some of this step's minima by a preconditioned L-BFGS on DFT's forces alone. Each energy is then a single point from a fresh start, with its total moment held at a whole number. Where a closed shell on a slab had orbitals that polarise easily, or a narrow gap, a start with opposed moments was tried too, and a triplet if that won, if the gap was narrow or, in r²SCAN+rVV10, if one atom had filled and empty levels close together. A molecule with a small gap was tried at other total moments. Other methods began from r²SCAN+rVV10's moments, and on a slab kept an open shell's total. The lowest state is given, and that search can miss a lower one. The values in HSE06-D3(BJ), rev-vdW-DF2 and RPBE are such single points on r²SCAN+rVV10's structures, and not those methods' own minima or saddles. RPBE has no dispersion term, so can put a state that dispersion binds, as it does a large adsorbed molecule, far too high. Short launches in RPBE start each run, seed its spins, and print the charges of r²SCAN+rVV10's orbitals, which they then hold still. Their energies and forces, of which VASP can warn, aren't used.", "search": "Paths were searched with the potential PET-MAD (PET-MAD-S 1.6, learned from r²SCAN without spin), with D3(BJ) added. From 14 choices of reacting atoms it relaxed 325 poses with the bonds half made, tried to climb from 48 of them to saddles, and drove the bonds from 30 other starts, and found 60 paths, repeats included. The choices were of these sorts: at an NH₂ bonded to one Al, with that group's own hydrogen; at an NH₂ bonded to one Al, with the proton brought to an NH₂ bonded to one Si; at an NH₂ bonded to one Al, with the proton brought to an NH bonded to two Si; at an NH₂ bonded to one Al, with the proton brought to an NH₂ bonded to one Al. A second learned potential made 184 further searches for saddles and relaxed 200 poses of the adsorbed gas. 5 of the lowest paths were then tried in DFT. The record gives one that runs downhill from the gas if there is one, and otherwise the lowest, preferring those without side reactions. Each saddle has a negative curvature in DFT, and was followed down on both sides. A lower path, or another reaction altogether, may exist. Any barrier between the gas and the path's start wasn't searched for in DFT.", "zero_point_terms": "They are harmonic, from the vibrations of 11 atoms at and around the reacting bonds, with all the others held. Each is for r²SCAN+rVV10's own states, and needn't suit a method whose value is between others. DFT's are from central differences of 0.03 Å, which soften the turning of an X–H, so that a free H₂'s or HF's reads up to about 200i cm⁻¹. "}, "known_errors": ["This sort of step missed our check against measurements. Against 4 measured apparent activation energies, of silanes with silica's OH and of water with Al–CH₃, with zero-point terms added, r²SCAN+rVV10 was off by 0.27 eV on average (31% of their mean size), and too low in 2. On the same structures the error was 0.26 eV (30%) in HSE06-D3(BJ), 0.28 eV (33%) in rev-vdW-DF2, 0.48 eV (56%) in RPBE. Of 5 differences over 0.3 eV between those cases, r²SCAN+rVV10 had the right sign in 3, and was off by 0.45 eV (55%) on average. One reference was measured in supercritical CO₂, and one is our slope through two measured rates. No barrier of a metal precursor, or on a nitride, was checked. As a rough test of energies, one molecule's ligand exchanges in r²SCAN+rVV10 released this share of a whole cycle's measured heat, which includes the film's condensation: 72% for Al₂O₃. These checks, and any counts of repeated searches, are from calculations in our DFT code, another code. On our DFT code's structures for 81 cases, VASP's barriers and energies differed from that code's by a mean 0.016 eV in r²SCAN+rVV10 (1.4% of their mean size), by 0.009 eV or less in HSE06-D3(BJ) and RPBE (under 1%), and by 0.031 eV in rev-vdW-DF2 (3%). In the 38 quickest of 64 cases that were repeated whole, r²SCAN+rVV10's values differed by a median 0.013 eV (1%). But three of those searches ended with another path or site, and had values up to fourfold, or 1.5 eV, apart.", "In 97 random steps of this kind, searched with one potential, a second search with twice the tries found a path more than 0.1 eV lower, or one with no barrier, in 16, where barriers averaged 0.9 eV. Three slower ones hadn't ended, and neither search can find a mechanism that wasn't among its routes.", "In our DFT code, a finer k-mesh moved barriers and reaction energies by under 0.01 eV on average (under 1%), and by 0.17 eV at most.", "Energies are electronic ones, extrapolated to no smearing, with no zero-point, thermal or entropy terms and no spin–orbit coupling. They hold for this slab and coverage, and the slab's size wasn't varied for this case."], "reacting_bonds": {"site_and_mechanism": "at an NH₂ bonded to one Al, with that group's own hydrogen", "bonds_to_form": ["W166–N158"], "bonds_to_break": ["N158–H161", "W166–F168"], "pairs_that_the_search_drew_together": ["H161–F168"]}, "outcome": "Two saddles were found on the path. The path's largest rise is from intermediate 1 to the products apart.", "values": [{"quantity": "barrier", "definition": "The energy of saddle 2 less that of intermediate 1. It's the path's largest rise from a minimum to a later saddle. In RPBE, another of the path's saddles or minima gives a larger value, which is the one given.", "eV": {"r²SCAN+rVV10": 0.54, "HSE06-D3(BJ)": 0.54, "rev-vdW-DF2": 0.47, "RPBE": 0.55}, "agreement": "The slab's 3 methods with dispersion span 0.07 eV, or 13% of r²SCAN+rVV10's value.", "zero_point_term_to_add_eV": {"r²SCAN+rVV10": -0.06}}, {"quantity": "saddle's energy from the gas", "definition": "The energy of saddle 2 less that of the reactants apart. It's negative where the saddle lies below the gas's level.", "eV": {"r²SCAN+rVV10": -0.85, "HSE06-D3(BJ)": -0.8, "rev-vdW-DF2": -0.66, "RPBE": 0.46}, "agreement": "The slab's 3 methods with dispersion agree on the sign, and span 0.19 eV, or 22% of r²SCAN+rVV10's value. RPBE, without dispersion, has the opposite sign to r²SCAN+rVV10.", "zero_point_term_to_add_eV": {"r²SCAN+rVV10": 0.04}}, {"quantity": "reverse barrier, out of an earlier well", "definition": "The energy of saddle 1 less that of intermediate 1. It's the largest such rise on the way back from the path's end. In RPBE, another of the path's saddles or minima gives a larger value, which is the one given. Intermediate 1 comes before the step's own change is complete, and from the path's end back to it the largest rise is only 0.28 eV in r²SCAN+rVV10.", "eV": {"r²SCAN+rVV10": 0.41, "HSE06-D3(BJ)": 0.43, "rev-vdW-DF2": 0.38, "RPBE": 0.43}, "agreement": "The slab's 3 methods with dispersion span 0.05 eV, or 12% of r²SCAN+rVV10's value.", "zero_point_term_to_add_eV": {"r²SCAN+rVV10": -0.06}}, {"quantity": "largest rise", "definition": "Each method's own largest rise from one state to a later one, between the reactants and the products, among the states that it calculated. In r²SCAN+rVV10 it's from intermediate 1 to the products apart.", "eV": {"r²SCAN+rVV10": 0.6, "HSE06-D3(BJ)": 0.54, "rev-vdW-DF2": 0.47, "RPBE": 0.55}, "agreement": "The slab's 3 methods with dispersion span 0.13 eV, or 22% of r²SCAN+rVV10's value.", "zero_point_term_to_add_eV": {"r²SCAN+rVV10": -0.19}}, {"quantity": "adsorption energy", "definition": "The energy of intermediate 1 less that of the reactants apart. It's negative where the gas binds, before it reacts. Only places near the reacting sites were searched.", "eV": {"r²SCAN+rVV10": -1.39, "HSE06-D3(BJ)": -1.33, "rev-vdW-DF2": -1.12, "RPBE": 0.01}, "agreement": "The slab's 3 methods with dispersion agree on the sign, and span 0.27 eV, or 19% of r²SCAN+rVV10's value.", "zero_point_term_to_add_eV": {"r²SCAN+rVV10": 0.11}}, {"quantity": "reaction energy", "definition": "The energy of the products apart less that of the reactants apart. It's negative where the step releases energy. The surface after was relaxed from this path's end, and may not be in its lowest form.", "eV": {"r²SCAN+rVV10": -0.8, "HSE06-D3(BJ)": -1.0, "rev-vdW-DF2": -0.69, "RPBE": 0.05}, "agreement": "The slab's 3 methods with dispersion agree on the sign, and span 0.31 eV, or 39% of r²SCAN+rVV10's value. RPBE, without dispersion, has the opposite sign to r²SCAN+rVV10.", "zero_point_term_to_add_eV": {"r²SCAN+rVV10": -0.08}}, {"quantity": "reaction energy before anything leaves", "definition": "The energy of the path's end less that of the reactants apart.", "eV": {"r²SCAN+rVV10": -1.13, "HSE06-D3(BJ)": -1.15, "rev-vdW-DF2": -0.96, "RPBE": 0.03}, "agreement": "The slab's 3 methods with dispersion agree on the sign, and span 0.19 eV, or 17% of r²SCAN+rVV10's value.", "zero_point_term_to_add_eV": {"r²SCAN+rVV10": -0.01}}, {"quantity": "desorption energy of what leaves", "definition": "The energy of the products apart less that of the path's end. It includes the surface's relaxation afterwards, and no barrier to it was searched for.", "eV": {"r²SCAN+rVV10": 0.34, "HSE06-D3(BJ)": 0.15, "rev-vdW-DF2": 0.27, "RPBE": 0.02}, "agreement": "The slab's 3 methods with dispersion agree on the sign, and span 0.19 eV, or 56% of r²SCAN+rVV10's value.", "zero_point_term_to_add_eV": {"r²SCAN+rVV10": -0.08}}], "rate_constants": {"about": "log₁₀ of rates in s⁻¹ over one saddle at one site, by harmonic transition-state theory. Each takes its method's energies, and r²SCAN+rVV10's quantum vibrations of the atoms that the zero-point terms cover, with those under 50 cm⁻¹ raised to that. The spread is that of the methods with dispersion. It isn't the whole error, since tunnelling, other paths, anharmonic motion and the other atoms' entropy are left out. None is given where a barrier is too low for the theory, or from a molecule that the method binds by under 3kT. They haven't been checked against measurements, and aren't rates of growth or etching.", "tables": [{"of": "From the gas over saddle 2. It's for a free site and an ideal gas at 1 Torr, and holds while adsorbed molecules mostly desorb again. None is given where they would mostly fill the site.", "rates": [{"celsius": 400, "log10_per_second": {"r²SCAN+rVV10": null, "HSE06-D3(BJ)": null, "rev-vdW-DF2": 4.0, "RPBE": -4.3}}]}, {"of": "From intermediate 1 over saddle 2. The molecule can desorb instead, so this doesn't rank gases by how readily they react. In RPBE another saddle or minimum gives a larger rise, so there the step is probably slower.", "rates": [{"celsius": 100, "log10_per_second": {"r²SCAN+rVV10": 6.3, "HSE06-D3(BJ)": 6.3, "rev-vdW-DF2": 7.3, "RPBE": null}, "spread_in_decades": 1.0}, {"celsius": 200, "log10_per_second": {"r²SCAN+rVV10": 7.7, "HSE06-D3(BJ)": 7.8, "rev-vdW-DF2": 8.5, "RPBE": null}, "spread_in_decades": 0.8}, {"celsius": 300, "log10_per_second": {"r²SCAN+rVV10": 8.7, "HSE06-D3(BJ)": 8.7, "rev-vdW-DF2": 9.3, "RPBE": null}, "spread_in_decades": 0.6}, {"celsius": 400, "log10_per_second": {"r²SCAN+rVV10": 9.3, "HSE06-D3(BJ)": 9.3, "rev-vdW-DF2": 9.8, "RPBE": null}, "spread_in_decades": 0.5}]}, {"of": "Backwards from intermediate 1 over saddle 1. In RPBE another saddle or minimum gives a larger rise, so there the step is probably slower.", "rates": [{"celsius": 100, "log10_per_second": {"r²SCAN+rVV10": 8.3, "HSE06-D3(BJ)": 8.1, "rev-vdW-DF2": 8.7, "RPBE": null}, "spread_in_decades": 0.6}, {"celsius": 200, "log10_per_second": {"r²SCAN+rVV10": 9.5, "HSE06-D3(BJ)": 9.3, "rev-vdW-DF2": 9.7, "RPBE": null}, "spread_in_decades": 0.4}, {"celsius": 300, "log10_per_second": {"r²SCAN+rVV10": 10.2, "HSE06-D3(BJ)": null, "rev-vdW-DF2": 10.4, "RPBE": null}}, {"celsius": 400, "log10_per_second": {"r²SCAN+rVV10": 10.7, "HSE06-D3(BJ)": null, "rev-vdW-DF2": 10.9, "RPBE": null}}]}]}, "notes": ["A separate search over sites and conformers found no product of this equation alone that lies more than 0.05 eV below this path's.", "HSE06-D3(BJ)'s exact exchange is on VASP's coarser grid (PRECFOCK = Fast). "], "states": {"about": "All of these are r²SCAN+rVV10's, unless a key names another method. An atom's number is its place in the cell, and a bonded neighbour is any atom within about 1.3 times the sum of the covalent radii, which at a saddle can be a mere contact. Energies count from the surface before the step, with any arriving gas far away. An imaginary wavenumber is from DFT's curvature along a direction that the optimiser's model gave, so its size is roughly a lower limit. Stiff vibrations are the harmonic ones above 1300 cm⁻¹, of the atoms around the reacting bonds alone. A slab's gap and edges are those of the whole thin slab at its k-points, surface states and underside included, so they aren't the material's own. Where a molecule has no bound empty level, its LUMO is a state of its box. The dipole is the whole cell's, and is positive where its positive end is on top. Bader's charges are from VASP's smooth valence density, in basins that critic2 found, and in tests lay up to 0.23 e from those of our DFT code (about 6% of Si's, and 10% of H's). ", "in_order": [{"state": "the surface before the step", "is": "a minimum", "lengths_Å": {"N158–H161": 1.02}, "stiff_vibrations_per_cm": [1573, 3444, 3515], "bonded_neighbours_Å": {"N158": "H160 1.02, H161 1.02, Al157 1.86", "H161": "N158 1.02"}, "bader_charges_e": {"N158": -1.51, "H161": 0.37}, "gap_eV": {"r²SCAN+rVV10": 3.64, "HSE06-D3(BJ)": 4.17}, "band_edges_from_the_vacuum_eV": {"r²SCAN+rVV10": {"highest_filled": -4.44, "lowest_empty": -0.8}, "HSE06-D3(BJ)": {"highest_filled": -5.02, "lowest_empty": -0.85}}, "dipole_e_Å": 0.59}, {"state": "the arriving gas", "is": "a molecule of WF₆", "lengths_Å": {"W166–F168": 1.84}, "bonded_neighbours_Å": {"W166": "F167 1.84, F168 1.84, F171 1.84, F170 1.84, F169 1.84, F172 1.84", "F168": "W166 1.84"}, "bader_charges_e": {"W166": 3.44, "F168": -0.57}, "homo_lumo_gap_eV": {"r²SCAN+rVV10": 5.91, "HSE06-D3(BJ)": 7.31}}, {"state": "the path's start", "is": "a minimum", "energy_eV": -1.09, "lengths_Å": {"W166–N158": 3.78, "N158–H161": 1.01, "W166–F168": 1.88, "H161–F168": 2.93}, "stiff_vibrations_per_cm": [1604, 3493, 3576], "bonded_neighbours_Å": {"N158": "H161 1.01, H160 1.02, Al157 1.81", "H161": "N158 1.01", "W166": "F171 1.86, F169 1.87, F168 1.88, F167 1.88, F170 1.90, F172 1.90, N162 2.19", "F168": "W166 1.88"}, "bader_charges_e": {"N158": -1.6, "H161": 0.43, "W166": 3.34, "F168": -0.62, "sum over the atoms from the gas": -0.34}, "gap_eV": {"r²SCAN+rVV10": 1.6, "HSE06-D3(BJ)": 2.51}, "dipole_e_Å": -0.64, "other_bonds_since_the_reactants": "N162–W166 formed"}, {"state": "saddle 1", "is": "a saddle", "energy_eV": -0.98, "lengths_Å": {"W166–N158": 2.98, "N158–H161": 1.01, "W166–F168": 1.89, "H161–F168": 2.48}, "angles_deg": {"H161–N158–W166": 96, "F168–W166–N158": 64}, "stiff_vibrations_per_cm": [1593, 3552, 3634], "bonded_neighbours_Å": {"N158": "H161 1.01, H160 1.01, Al157 1.81", "H161": "N158 1.01", "W166": "F171 1.85, F167 1.88, F169 1.88, F168 1.89, F170 1.92, F172 1.94, N162 2.19", "F168": "W166 1.89"}, "bader_charges_e": {"N158": -1.56, "H161": 0.45, "W166": 3.32, "F168": -0.64}, "gap_eV": {"r²SCAN+rVV10": 1.95, "HSE06-D3(BJ)": 2.86}, "dipole_e_Å": -0.97, "other_bonds_since_the_reactants": "N162–W166 formed"}, {"state": "intermediate 1", "is": "a minimum", "energy_eV": -1.39, "lengths_Å": {"W166–N158": 2.24, "N158–H161": 1.02, "W166–F168": 1.97, "H161–F168": 2.15}, "stiff_vibrations_per_cm": [1596, 3346, 3504], "bonded_neighbours_Å": {"N158": "H160 1.02, H161 1.02, Al157 1.87, W166 2.24", "H161": "N158 1.02", "W166": "F171 1.87, F167 1.89, F169 1.90, F172 1.95, F170 1.95, F168 1.97, N158 2.24, N162 2.31", "F168": "W166 1.97"}, "bader_charges_e": {"N158": -1.55, "H161": 0.51, "W166": 3.28, "F168": -0.68}, "gap_eV": {"r²SCAN+rVV10": 2.02, "HSE06-D3(BJ)": 2.96}, "dipole_e_Å": -1.11, "other_bonds_since_the_reactants": "N162–W166 formed"}, {"state": "saddle 2", "is": "a saddle", "energy_eV": -0.85, "lengths_Å": {"W166–N158": 2.11, "N158–H161": 1.07, "W166–F168": 2.75, "H161–F168": 1.45}, "angles_deg": {"H161–N158–W166": 90, "F168–W166–N158": 59}, "stiff_vibrations_per_cm": [1567, 2568, 3509], "bonded_neighbours_Å": {"N158": "H160 1.01, H161 1.07, Al157 1.86, W166 2.11", "H161": "N158 1.07", "W166": "F171 1.85, F167 1.87, F169 1.87, F172 1.87, F170 1.92, N158 2.11, N162 2.30", "F168": "none"}, "bader_charges_e": {"N158": -1.59, "H161": 0.56, "W166": 3.24, "F168": -0.78}, "gap_eV": {"r²SCAN+rVV10": 1.47, "HSE06-D3(BJ)": 2.4}, "dipole_e_Å": -0.57, "other_bonds_since_the_reactants": "N162–W166 formed"}, {"state": "the path's end", "is": "a minimum", "energy_eV": -1.13, "lengths_Å": {"W166–N158": 2.0, "N158–H161": 1.48, "W166–F168": 3.53, "H161–F168": 1.02}, "stiff_vibrations_per_cm": [2199, 3487], "bonded_neighbours_Å": {"N158": "H160 1.02, Al157 1.89, W166 2.00", "H161": "F168 1.02", "W166": "F171 1.86, F167 1.89, F169 1.89, F170 1.91, F172 1.91, N158 2.00, N162 2.24", "F168": "H161 1.02"}, "bader_charges_e": {"N158": -1.57, "H161": 0.69, "W166": 3.2, "F168": -0.8}, "gap_eV": {"r²SCAN+rVV10": 1.92, "HSE06-D3(BJ)": 2.85}, "dipole_e_Å": -0.74, "other_bonds_since_the_reactants": "N162–W166 formed"}, {"state": "the surface after the step", "is": "a minimum", "lengths_Å": {"W166–N158": 1.89}, "stiff_vibrations_per_cm": [2857], "bonded_neighbours_Å": {"N158": "H160 1.05, Al157 1.84, W166 1.89", "W166": "F169 1.88, F167 1.90, F171 1.92, F172 1.92, F170 1.98, N158 1.89, N162 2.29"}, "bader_charges_e": {"N158": -1.58, "W166": 3.16}, "gap_eV": {"r²SCAN+rVV10": 2.63, "HSE06-D3(BJ)": 3.56}, "band_edges_from_the_vacuum_eV": {"r²SCAN+rVV10": {"highest_filled": -6.08, "lowest_empty": -3.45}, "HSE06-D3(BJ)": {"highest_filled": -6.7, "lowest_empty": -3.14}}, "dipole_e_Å": -0.77, "other_bonds_since_the_reactants": "N162–W166 formed"}, {"state": "the leaving gas", "is": "a molecule of HF", "lengths_Å": {"H161–F168": 0.92}, "stiff_vibrations_per_cm": [4050], "bonded_neighbours_Å": {"H161": "F168 0.92", "F168": "H161 0.92"}, "bader_charges_e": {"H161": 0.77, "F168": -0.77}, "homo_lumo_gap_eV": {"r²SCAN+rVV10": 9.72, "HSE06-D3(BJ)": 10.72}}]}, "structures": {"about": "Positions in Å of the reacting groups and the atoms that hold them, with the vacuum along +z. The slab is periodic in its plane, so two bonded atoms may be printed a cell apart. The minima and saddles are r²SCAN+rVV10's.", "the path's start": "Al157 4.52 9.12 14.56; N158 4.80 7.41 15.11; H160 5.38 7.36 15.94; H161 4.05 6.74 15.26; N162 4.37 10.30 16.10; W166 4.35 9.59 18.17; F167 5.46 11.11 18.27; F168 3.03 8.55 17.32; F169 4.57 7.94 19.01; F170 5.96 8.93 17.42; F171 4.13 10.04 19.96; F172 2.90 10.82 18.08", "saddle 1": "Al157 4.48 9.12 14.54; N158 4.64 7.47 15.26; H160 5.47 7.12 15.73; H161 3.92 6.78 15.40; N162 4.36 10.15 16.16; W166 4.26 8.82 17.89; F167 5.22 10.19 18.74; F168 2.70 8.14 17.07; F169 4.60 6.97 18.04; F170 6.07 8.65 17.26; F171 3.75 8.48 19.64; F172 2.90 10.17 18.15", "saddle 2": "Al157 4.48 9.11 14.51; N158 4.42 7.41 15.27; H160 5.18 6.76 15.11; H161 3.55 6.78 15.35; N162 4.49 9.77 16.31; W166 4.35 7.73 17.36; F167 4.64 8.96 18.74; F168 2.66 5.95 16.13; F169 5.14 6.04 17.29; F170 6.22 8.10 17.14; F171 3.47 6.87 18.75; F172 2.61 8.36 17.04", "the path's end": "Al157 4.47 9.10 14.55; N158 4.47 7.57 15.66; H160 5.10 6.79 15.49; H161 3.21 6.81 15.84; N162 4.54 10.07 16.20; W166 4.75 8.27 17.51; F167 4.79 9.72 18.73; F168 2.40 6.19 15.89; F169 5.79 6.70 17.57; F170 6.53 8.90 17.24; F171 4.02 7.35 18.96; F172 2.88 8.65 17.32"}, "run_times": ["search for the lowest product with the learned potential PET-MAD and D3(BJ), 4 runs (170 to 172 atoms): 486 to 803 s each on 16 vCPUs (AMD EPYC, Intel Xeon).", "first guesses at the step's saddles with the learned potential PET-MAD and D3(BJ), 5 runs (170 to 172 atoms): 481 to 1,068 s each on 16 vCPUs (AMD EPYC, Intel Xeon).", "relaxations with a learned potential, and not DFT, 6 runs (165 to 172 atoms): 36 to 61 s each on one shared H100.", "checks of the proposed structures with the learned potential PET-MAD and D3(BJ), 6 runs (170 to 172 atoms): 60 to 653 s each on 8 vCPUs (AMD EPYC, Intel Xeon).", "r²SCAN+rVV10 relaxation in VASP, with the learned potential PET-MAD choosing the steps (159 atoms): 1,488 s on 16 vCPUs (AMD EPYC).", "r²SCAN+rVV10 single point in VASP, after a rough start in RPBE, 34 runs (159 to 172 atoms): 253 to 1,466 s each on 32 vCPUs (AMD EPYC, Intel Xeon).", "r²SCAN+rVV10 relaxation of a molecule in VASP, with the learned potential PET-MAD choosing the steps, 4 runs (2 to 13 atoms): 62 to 1,359 s each on 8 vCPUs (AMD EPYC, Intel Xeon).", "r²SCAN+rVV10 single point of a molecule in VASP, after a rough start in RPBE, 5 runs (2 to 13 atoms): 105 to 162 s each on 8 vCPUs (AMD EPYC).", "r²SCAN+rVV10 relaxation in VASP, with the learned potential PET-MAD choosing the steps, 27 runs (165 to 172 atoms): 333 to 2,438 s each on 32 vCPUs (AMD EPYC, Intel Xeon).", "search for the step's paths with the learned potential PET-MAD and D3(BJ), 2 runs (172 atoms): 12,380 to 15,903 s each on 16 vCPUs (AMD EPYC).", "searches for saddles and their ends with a learned potential, and not DFT, 6 runs (172 atoms): 17 to 411 s each on one shared H100.", "turning groups about their bonds, with no energies, 2 runs: 3 to 4 s each on 4 vCPUs (AMD EPYC, Intel Xeon).", "r²SCAN+rVV10 search for saddles and their ends in VASP, with the learned potential PET-MAD choosing the steps, 2 runs (172 atoms): 36,286 to 86,472 s each on 32 vCPUs (AMD EPYC, Intel Xeon).", "rev-vdW-DF2 single point of a molecule in VASP, after a rough start in RPBE, 3 runs (2 to 7 atoms): 33 to 128 s each on 8 vCPUs (AMD EPYC, Intel Xeon).", "RPBE single point of a molecule in VASP, after a rough start in RPBE, 3 runs (2 to 7 atoms): 18 to 72 s each on 8 vCPUs (AMD EPYC, Intel Xeon).", "HSE06-D3(BJ) single point of a molecule in VASP, after a rough start in RPBE, 3 runs (2 to 7 atoms): 28 to 55 s each on 8 vCPUs (AMD EPYC, Intel Xeon).", "rev-vdW-DF2 single point in VASP, after a rough start in RPBE, 9 runs (165 to 172 atoms): 320 to 1,098 s each on 16 vCPUs (AMD EPYC, Intel Xeon).", "RPBE single point in VASP, after a rough start in RPBE, 9 runs (165 to 172 atoms): 199 to 709 s each on 16 vCPUs (AMD EPYC, Intel Xeon).", "HSE06-D3(BJ) single point in VASP, after a rough start in RPBE, 9 runs (165 to 172 atoms): 422 to 3,057 s each on 32 vCPUs (AMD EPYC, Intel Xeon).", "r²SCAN+rVV10 force constants by finite differences in VASP, 10 runs (165 to 172 atoms): 1,983 to 8,837 s each on 32 vCPUs (AMD EPYC, Intel Xeon).", "r²SCAN+rVV10 force constants by finite differences in VASP, 3 runs (2 to 7 atoms): 243 to 1,571 s each on 8 vCPUs (AMD EPYC, Intel Xeon).", "r²SCAN+rVV10 relaxation in VASP, by a preconditioned L-BFGS (170 atoms): 7,425 s on 32 vCPUs (Intel Xeon).", "r²SCAN+rVV10 relaxation of a molecule in VASP, by a preconditioned L-BFGS (2 atoms): 121 s on 8 vCPUs (AMD EPYC)."]}